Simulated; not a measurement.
{"material": "amorphous Y₂O₃", "defect": "interstitial N", "method": "These results are calculated by density functional theory, in the hybrid HSE06 unless a key names another functional. The film is modelled by 6 periodic cells, with no surface, which were chosen from 12 for a low energy and a wide gap. First the learned potential PET-MAD-S 1.6 quenched them from the melt at about 600 K/ps, with springs to keep hot anions from pairing. r²SCAN then aged each by keeping whichever of over 100 local disturbances lowered it, and r²SCAN+rVV10 relaxed it to zero stress. Plain r²SCAN then relaxed its atoms once more. Each site is a random hollow of a cell. The film only relaxes about the defect, and isn't melted or annealed with it, so an impurity that was there during growth may be bonded otherwise. The search can move the defect by a bond or more, and to another place at each charge. Our plane-wave PAW DFT code relaxed each charge at fixed volume and spin, first in r²SCAN (500 eV) from distorted starts and from the neighbouring charges' structures, and then in HSE06 (450 eV) from the best of those, at the k-point (¼, ¼, ¼), with Γ too for the band edges. Spin–orbit coupling and zero-point motion are left out. Charged cells have Kumagai and Oba's correction, and vertical levels that of Gake et al., both in our own code, with the film's dielectric constants from perturbation theory in r²SCAN, at Γ in one to three of its cells.", "known_error": "In our tests, mostly on vacancies, H and main-group guests in oxides and nitrides, a site's thermodynamic level in HSE06 moved by 0.05 eV in VASP at the same structures (root mean square), by 0.2 in a cell four times as large, and by 0.2 with 60% more starts, which moved a mean of six sites by 0.1. Most hardly moved, and a few by 1 eV or more. Those starts moved HSE06's vertical levels by 0.4 eV, and formation energies in both HSE06 and r²SCAN by 0.2, apart from two sites in Si₃N₄. Where we compared them, HSE06's gaps of such cells lay from about 1.5 eV under measured ones (SiO₂ and AlN) to about 1 over (Nb₂O₅), so whether a level near an edge is in a real film's gap isn't settled.", "check_against_measurements": "In HSE06, eleven vertical levels in amorphous oxides were 0.9 eV from measured absorption, photoemission and detrapping energies (root mean square), which misses our bar of 0.6, though an absorption also has the attraction that these leave out. The error in a change was 1.2 eV, against 2.1 for predicting none. HSE06's thermodynamic levels in two silicate glasses failed against redox potentials in melts: under 80% of pairs were in order, and changes were worse than predicting none. A melt compensates each charge and these cells don't, and the errors follow the defect's charge, by about 1 eV for each unit.", "definitions": "A level is the Fermi level at which two relaxed charges are equal in energy, whatever barrier lies between them. A vertical level keeps the atoms of its first charge, and has no attraction between electron and hole. Each method's edges are its own highest filled and lowest empty levels of the same cell with nothing added. They can be tail states, and they and the film's own traps can lie on the miscoordinated atoms that a fast quench leaves. U is the level at which a charge gains an electron less that at which it loses one. It is given only at sites where every carrier is on or beside the defect, so its mean needn't be the difference of the mean levels. A carrier counts as spread if under about half of it lies in a sphere of 15 atoms' volume. So small a cell can't hold a shallow, hydrogen-like state. A state with no unpaired electron is spin-restricted. Each method has its own state of each charge, which is the lowest that it found, except that one with a spread carrier has to be 0.7 eV lower to count, and one with a carrier trapped elsewhere 0.5 eV. Charges that weren't tried can be lower, as the film itself can trap further carriers. A bond is any contact within 0.45 Å of the covalent radii's sum that no third atom bridges at over 80°. Formation energies have the Fermi level at the method's own valence edge, and exchange atoms with N₂ molecules. They leave out what the glass itself gained, where undoing the defect shows a gain. An atom's spin or share is that in its Voronoi cell.", "charges_tried": ["+1", "0", "−1", "−2", "−3"], "site": "1 of 6", "caution": "Some of these results are doubtful; see the notes after them.", "place_angstrom": [3.89, 9.42, 3.81], "the_host_cells_atoms_by_number_of_bonds_in_r2scan": {"O": {"3": 5, "4": 50, "5": 8}, "Y": {"5": 7, "6": 25, "7": 10}}, "structure_before_relaxing_made_from_the_r2scan_host": {"lattice_angstrom": [[11.447, -0.63, -0.244], [-0.638, 11.466, -0.022], [-0.244, -0.023, 11.673]], "positions_angstrom": {"O1": [-1.3, 8.05, 9.41], "O2": [4.0, 6.81, 1.07], "O3": [8.8, 2.86, 5.85], "O4": [5.78, 7.63, 10.73], "O5": [1.81, 8.59, 10.9], "O6": [0.43, 0.44, 5.36], "O7": [6.65, 5.48, 5.06], "O8": [5.07, 10.52, 9.45], "O9": [8.83, 3.55, 8.6], "O10": [-0.7, 9.16, 1.56], "O11": [3.19, 5.46, 10.07], "O12": [2.24, 10.98, 5.9], "O13": [8.28, -0.29, 6.14], "O14": [6.26, 0.09, 3.66], "O15": [3.52, 0.38, 0.17], "O16": [0.03, 3.44, 5.48], "O17": [-0.06, -0.43, 8.0], "O18": [3.64, 8.21, 5.31], "O19": [1.57, 3.21, 3.0], "O20": [1.84, 8.87, 2.62], "O21": [0.8, 0.23, 2.47], "O22": [4.72, 2.77, 2.0], "O23": [3.01, 5.08, 6.77], "O24": [7.94, 8.95, 0.89], "O25": [8.37, 0.71, 9.54], "O26": [5.53, 4.9, 7.53], "O27": [2.99, 2.26, 8.83], "O28": [9.39, 0.52, 3.33], "O29": [6.64, 1.1, 11.92], "O30": [5.51, 8.12, 3.34], "O31": [0.7, 2.22, -0.08], "O32": [1.08, 6.11, 1.84], "O33": [-0.35, 8.97, 4.67], "O34": [5.81, 2.56, 5.43], "O35": [0.27, 5.18, 10.81], "O36": [4.89, 10.85, 6.35], "O37": [9.27, 5.97, 3.02], "O38": [9.59, -0.06, 0.45], "O39": [6.35, 5.49, 1.85], "O40": [11.61, 1.63, 8.48], "O41": [9.11, 3.28, -0.02], "O42": [0.09, 5.55, 8.01], "O43": [2.23, 10.83, 8.69], "O44": [5.15, 9.82, 0.6], "O45": [5.81, 1.82, 8.56], "O46": [5.98, 4.23, 10.79], "O47": [6.59, 8.0, 6.32], "O48": [10.36, 3.0, 2.43], "O49": [-0.21, 10.53, -0.76], "O50": [1.36, 8.22, 7.58], "O51": [3.91, 5.42, 4.12], "O52": [2.92, 2.34, 5.83], "O53": [8.22, 9.22, 4.02], "O54": [7.69, 6.01, 8.68], "O55": [8.14, 9.51, 9.65], "O56": [3.49, 0.3, 3.05], "O57": [7.76, 3.11, 3.06], "O58": [9.33, 6.18, -0.13], "O59": [0.42, 6.11, 4.71], "O60": [4.09, 7.62, 8.34], "O61": [9.28, 5.51, 5.91], "O62": [2.62, 3.92, 0.46], "O63": [9.37, 8.07, 6.42], "Y64": [1.16, 10.48, 4.11], "Y65": [1.22, 10.2, 0.86], "Y66": [7.77, 1.39, 4.68], "Y67": [0.34, 4.14, 1.16], "Y68": [1.62, 0.89, 7.28], "Y69": [4.86, 6.48, 6.02], "Y70": [3.28, 9.46, 7.07], "Y71": [6.36, 11.52, 7.91], "Y72": [11.13, 6.74, 6.16], "Y73": [5.57, 5.92, 9.46], "Y74": [9.8, 5.29, 9.64], "Y75": [4.41, 0.82, 4.96], "Y76": [7.59, 4.46, 6.9], "Y77": [2.62, 1.95, 1.62], "Y78": [8.35, 4.93, 1.28], "Y79": [1.99, 4.41, 4.89], "Y80": [5.32, 0.27, 1.66], "Y81": [4.69, 4.58, 0.61], "Y82": [-2.12, 10.66, 2.46], "Y83": [8.75, 1.7, 1.48], "Y84": [0.02, 1.93, 3.84], "Y85": [0.39, 9.52, 9.13], "Y86": [10.55, 3.02, 7.24], "Y87": [8.13, 7.09, 4.72], "Y88": [9.85, 4.14, 4.25], "Y89": [2.1, 6.53, 0.02], "Y90": [10.53, 0.22, 10.05], "Y91": [3.43, 7.42, 3.22], "Y92": [7.4, 2.61, 10.11], "Y93": [9.57, 10.1, 5.76], "Y94": [6.12, 7.79, 1.3], "Y95": [7.08, 10.56, -0.57], "Y96": [2.21, 6.3, 8.28], "Y97": [4.32, 3.16, 7.29], "Y98": [4.16, 0.7, 9.82], "Y99": [1.54, 3.42, 10.1], "Y100": [4.05, 8.82, 10.4], "Y101": [8.08, 8.0, 8.1], "Y102": [6.09, 9.63, 4.83], "Y103": [5.78, 4.07, 3.63], "Y104": [9.33, 8.27, 11.15], "Y105": [-0.12, 7.55, 2.96], "N106": [3.89, 9.42, 3.81]}}, "gap_in_hse06_ev": 5.4, "gap_in_r2scan_ev": 4.39, "levels": [{"charges": "+1/0", "above_valence_edge_in_hse06_ev": 2.54, "below_conduction_edge_in_hse06_ev": 2.86, "above_valence_edge_in_r2scan_ev": 1.83}, {"charges": "0/−1", "above_valence_edge_in_hse06_ev": 2.34, "below_conduction_edge_in_hse06_ev": 3.07, "above_valence_edge_in_r2scan_ev": 1.57}, {"charges": "−1/−2", "above_valence_edge_in_hse06_ev": 3.76, "below_conduction_edge_in_hse06_ev": 1.65, "above_valence_edge_in_r2scan_ev": 2.61}, {"charges": "−2/−3", "above_valence_edge_in_hse06_ev": 2.47, "below_conduction_edge_in_hse06_ev": 2.94, "above_valence_edge_in_r2scan_ev": 2.08}, {"charges": "+1/−1", "above_valence_edge_in_hse06_ev": 2.44, "below_conduction_edge_in_hse06_ev": 2.96, "above_valence_edge_in_r2scan_ev": 1.7}, {"charges": "−1/−3", "above_valence_edge_in_hse06_ev": 3.11, "below_conduction_edge_in_hse06_ev": 2.29, "above_valence_edge_in_r2scan_ev": 2.34}], "vertical_levels": [{"from_charge": "0", "to_charge": "+1", "above_valence_edge_in_hse06_ev": 0.54, "below_conduction_edge_in_hse06_ev": 4.87}, {"from_charge": "0", "to_charge": "−1", "above_valence_edge_in_hse06_ev": 3.72, "below_conduction_edge_in_hse06_ev": 1.69}, {"from_charge": "−1", "to_charge": "0", "above_valence_edge_in_hse06_ev": 0.89, "below_conduction_edge_in_hse06_ev": 4.51}, {"from_charge": "−2", "to_charge": "−1", "above_valence_edge_in_hse06_ev": 0.41, "below_conduction_edge_in_hse06_ev": 5.0}, {"from_charge": "−2", "to_charge": "−3", "above_valence_edge_in_hse06_ev": 4.39, "below_conduction_edge_in_hse06_ev": 1.02}, {"from_charge": "−3", "to_charge": "−2", "above_valence_edge_in_hse06_ev": 1.1, "below_conduction_edge_in_hse06_ev": 4.3}], "u_by_charge_in_hse06_ev": {"0": -0.2, "−1": 1.42, "−2": -1.29}, "states_in_hse06": [{"charge": "+1", "unpaired_electrons": 0, "carriers": "on or beside the defect", "lowest_of_the_charges_tried_at_fermi_levels": "below 2.44 eV", "correction_included_in_hse06_ev": 0.11, "bonds_of_the_added_N": "O at 1.44, O at 1.46, Y at 2.32, Y at 2.36 Å", "new_bonds_between_anions": ["O18–N106 at 1.44 Å", "O30–N106 at 1.46 Å"], "other_minima": [{"uncorrected_energy_over_this_in_hse06_ev": 0.48, "unpaired_electrons": 2}], "unpaired_electrons_tried_in_either_method": [0, 2], "starts": {"HSE06": 2, "r²SCAN": 31}, "largest_force_ev_per_angstrom": 0.023, "relaxed_positions_of_atoms_that_moved_over_0.15_angstrom": {"O1": [-1.31, 8.12, 9.24], "O2": [3.77, 6.84, 1.22], "O4": [5.54, 7.33, 11.13], "O6": [0.56, 0.58, 5.33], "O7": [6.75, 5.34, 5.0], "O8": [4.96, 10.46, 9.55], "O10": [-0.84, 9.17, 1.28], "O13": [8.3, -0.57, 6.14], "O16": [-0.02, 3.61, 5.36], "O17": [-0.02, -0.54, 7.76], "O18": [3.65, 8.11, 5.52], "O20": [1.59, 8.93, 2.48], "O21": [0.92, 0.32, 2.34], "O22": [4.76, 2.85, 1.87], "O24": [7.82, 8.9, 0.7], "O28": [9.41, 0.33, 3.44], "O30": [4.88, 8.07, 3.65], "O33": [-0.85, 9.54, 4.06], "O36": [4.94, 10.8, 6.49], "O37": [9.25, 5.82, 2.89], "O39": [6.27, 5.57, 1.96], "O46": [6.17, 4.4, 10.88], "O47": [6.67, 7.84, 6.16], "O48": [10.35, 2.83, 2.4], "O49": [-0.34, 10.62, -0.93], "O51": [3.91, 5.26, 4.15], "O53": [7.6, 8.75, 3.44], "O54": [7.76, 6.11, 8.54], "O55": [7.73, 9.45, 9.38], "O56": [3.52, 0.46, 3.12], "O57": [7.75, 2.92, 3.17], "O58": [9.28, 6.24, -0.33], "O59": [0.87, 6.66, 4.61], "O60": [4.16, 7.67, 8.49], "O61": [9.41, 5.35, 5.85], "O63": [9.53, 8.0, 6.09], "Y64": [1.2, 10.56, 3.98], "Y65": [1.07, 10.27, 0.75], "Y66": [7.75, 1.25, 4.77], "Y69": [4.94, 6.29, 5.91], "Y70": [3.3, 9.54, 7.27], "Y71": [6.46, 11.27, 8.05], "Y72": [11.24, 6.55, 6.19], "Y73": [5.74, 6.03, 9.44], "Y78": [8.15, 5.04, 0.97], "Y79": [2.09, 4.23, 4.98], "Y81": [4.66, 4.81, 0.56], "Y82": [-2.25, 10.5, 2.44], "Y87": [8.18, 6.97, 4.6], "Y88": [9.59, 3.95, 4.12], "Y90": [10.54, 0.42, 10.19], "Y91": [2.81, 7.14, 3.23], "Y93": [9.72, 10.14, 5.61], "Y94": [6.02, 7.92, 1.6], "Y96": [2.36, 6.34, 8.28], "Y100": [4.03, 8.73, 10.6], "Y101": [8.21, 8.04, 7.81], "Y104": [9.17, 8.34, 10.94], "Y105": [-0.32, 7.69, 2.8], "N106": [3.88, 8.88, 4.33]}}, {"charge": "0", "unpaired_electrons": 1, "carriers": "on or beside the defect", "bonds_of_the_added_N": "O at 1.33, Y at 2.46, Y at 2.50, Y at 2.58 Å", "new_bonds_between_anions": ["O20–N106 at 1.33 Å"], "atoms_with_most_spin": [{"atom": "N106", "spin": 0.62}, {"atom": "O20", "spin": 0.29, "from_the_added_atom_angstrom": 1.3, "bonds": "N at 1.33, Y at 2.34, Y at 2.38, Y at 2.48 Å"}], "other_minima": [{"uncorrected_energy_over_this_in_hse06_ev": 0.12, "unpaired_electrons": 1}], "unpaired_electrons_tried_in_either_method": [1, 3], "starts": {"HSE06": 2, "r²SCAN": 29}, "largest_force_ev_per_angstrom": 0.035, "relaxed_positions_of_atoms_that_moved_over_0.15_angstrom": {"O2": [3.79, 6.61, 1.45], "O4": [5.15, 7.06, 11.03], "O5": [1.91, 7.72, 10.27], "O6": [0.34, 0.57, 5.49], "O8": [5.25, 10.4, 9.34], "O10": [-0.79, 9.34, 1.54], "O11": [3.45, 4.66, 9.58], "O12": [2.15, 10.97, 6.07], "O14": [6.08, 0.06, 3.72], "O15": [3.54, 0.45, 0.45], "O16": [0.0, 3.78, 5.36], "O18": [4.0, 8.28, 5.4], "O20": [1.77, 8.27, 1.84], "O21": [0.44, 0.24, 2.73], "O22": [4.82, 3.24, 2.01], "O24": [7.78, 8.88, 0.78], "O25": [8.43, 0.71, 9.38], "O26": [5.65, 4.75, 7.55], "O27": [2.95, 1.79, 9.03], "O29": [6.66, 1.12, 11.65], "O30": [4.96, 8.84, 2.98], "O31": [0.99, 1.89, 0.1], "O32": [0.39, 5.9, 1.62], "O33": [-0.39, 9.03, 4.5], "O35": [0.33, 4.93, 10.64], "O39": [6.41, 5.71, 1.93], "O42": [0.1, 5.69, 7.9], "O43": [2.56, 10.31, 9.16], "O44": [5.04, 9.76, 0.29], "O45": [5.77, 1.85, 8.72], "O46": [6.4, 4.38, 10.99], "O48": [10.29, 2.8, 2.42], "O49": [-0.21, 10.48, -0.91], "O50": [1.44, 8.2, 7.43], "O51": [4.02, 5.51, 4.28], "O52": [2.88, 2.39, 6.13], "O53": [8.06, 9.13, 4.0], "O56": [3.3, 0.54, 3.3], "O59": [1.14, 6.59, 4.45], "O60": [4.23, 7.46, 8.3], "O61": [9.46, 5.44, 5.81], "O62": [2.65, 4.11, 0.46], "O63": [9.54, 8.06, 6.36], "Y64": [1.03, 10.65, 4.22], "Y65": [0.73, 11.14, 0.84], "Y67": [0.11, 3.87, 1.02], "Y69": [4.91, 6.42, 6.2], "Y72": [11.33, 6.7, 5.96], "Y73": [5.75, 5.8, 9.43], "Y75": [4.37, 0.95, 5.16], "Y77": [2.99, 2.27, 1.78], "Y78": [8.26, 4.98, 1.05], "Y80": [4.81, -0.69, 2.08], "Y81": [4.8, 4.84, 0.56], "Y82": [-2.32, 10.66, 2.48], "Y83": [8.57, 1.65, 1.5], "Y85": [0.51, 9.32, 9.13], "Y86": [10.61, 3.15, 7.16], "Y88": [9.58, 4.02, 4.09], "Y89": [1.95, 6.34, 0.29], "Y90": [10.46, -0.03, 9.57], "Y91": [3.22, 7.42, 3.46], "Y94": [5.91, 7.84, 1.33], "Y96": [2.18, 6.26, 8.48], "Y97": [4.09, 3.3, 7.76], "Y98": [4.38, 0.52, 10.13], "Y99": [1.68, 3.18, 10.2], "Y100": [3.94, 8.68, 10.2], "Y101": [8.23, 8.04, 8.03], "Y102": [5.95, 9.58, 4.89], "Y105": [-0.3, 7.57, 2.77], "N106": [2.05, 9.48, 2.32]}}, {"charge": "−1", "unpaired_electrons": 0, "carriers": "on or beside the defect", "lowest_of_the_charges_tried_at_fermi_levels": "above 2.44 eV and below 3.11 eV", "correction_included_in_hse06_ev": -0.02, "bonds_of_the_added_N": "O at 1.48, Y at 2.35, Y at 2.41, Y at 2.41, Y at 2.47 Å", "new_bonds_between_anions": ["O20–N106 at 1.48 Å"], "other_minima": [{"uncorrected_energy_over_this_in_hse06_ev": 0.11, "unpaired_electrons": 0}], "unpaired_electrons_tried_in_either_method": [0, 2], "starts": {"HSE06": 2, "r²SCAN": 29}, "largest_force_ev_per_angstrom": 0.039, "relaxed_positions_of_atoms_that_moved_over_0.15_angstrom": {"O2": [3.82, 6.56, 1.45], "O4": [5.18, 7.06, 11.01], "O5": [1.93, 7.73, 10.28], "O6": [0.33, 0.6, 5.51], "O7": [6.79, 5.55, 5.1], "O8": [5.25, 10.42, 9.36], "O10": [-0.83, 9.32, 1.56], "O11": [3.5, 4.68, 9.59], "O12": [2.17, 10.98, 6.1], "O14": [6.08, 0.04, 3.75], "O15": [3.51, 0.41, 0.46], "O16": [0.02, 3.8, 5.33], "O18": [4.0, 8.3, 5.4], "O20": [1.73, 8.23, 1.76], "O21": [0.49, 0.25, 2.7], "O22": [4.81, 3.22, 2.01], "O24": [7.79, 8.88, 0.82], "O25": [8.5, 0.71, 9.4], "O26": [5.65, 4.76, 7.53], "O27": [2.98, 1.81, 9.03], "O29": [6.66, 1.13, 11.63], "O30": [5.04, 8.8, 3.0], "O31": [0.79, 1.93, -0.15], "O32": [0.31, 5.89, 1.6], "O33": [-0.44, 9.07, 4.56], "O35": [0.37, 5.01, 10.61], "O39": [6.42, 5.67, 1.9], "O40": [11.67, 1.72, 8.35], "O42": [0.11, 5.71, 7.89], "O43": [2.57, 10.32, 9.19], "O44": [5.04, 9.74, 0.31], "O46": [6.39, 4.35, 10.97], "O48": [10.31, 2.8, 2.39], "O50": [1.45, 8.22, 7.44], "O51": [4.03, 5.53, 4.28], "O52": [2.91, 2.41, 6.12], "O53": [8.08, 9.15, 4.03], "O56": [3.32, 0.55, 3.33], "O58": [9.27, 6.21, -0.31], "O59": [1.16, 6.62, 4.46], "O60": [4.23, 7.48, 8.29], "O61": [9.48, 5.43, 5.79], "O63": [9.55, 8.06, 6.41], "Y64": [1.05, 10.63, 4.24], "Y65": [0.82, 10.84, 0.96], "Y67": [0.11, 3.87, 0.97], "Y69": [4.91, 6.44, 6.18], "Y72": [11.34, 6.72, 5.98], "Y73": [5.76, 5.79, 9.43], "Y74": [9.93, 5.33, 9.55], "Y75": [4.4, 0.95, 5.17], "Y77": [3.0, 2.22, 1.79], "Y78": [8.3, 4.99, 1.06], "Y79": [2.1, 4.52, 4.91], "Y80": [4.77, -0.77, 2.11], "Y81": [4.78, 4.8, 0.53], "Y82": [-2.32, 10.66, 2.49], "Y83": [8.57, 1.66, 1.48], "Y85": [0.5, 9.35, 9.14], "Y86": [10.63, 3.18, 7.12], "Y87": [8.29, 7.09, 4.77], "Y88": [9.6, 4.04, 4.06], "Y89": [1.93, 6.41, 0.34], "Y90": [10.59, 0.12, 9.75], "Y91": [3.23, 7.49, 3.42], "Y94": [5.94, 7.81, 1.32], "Y96": [2.19, 6.28, 8.5], "Y97": [4.11, 3.31, 7.75], "Y98": [4.39, 0.53, 10.14], "Y99": [1.68, 3.23, 10.15], "Y100": [3.95, 8.69, 10.21], "Y102": [5.97, 9.59, 4.9], "Y103": [5.83, 4.21, 3.65], "Y105": [-0.19, 7.62, 2.81], "N106": [2.09, 9.47, 2.48]}}, {"charge": "−2", "unpaired_electrons": 1, "carriers": "on or beside the defect", "correction_included_in_hse06_ev": 0.11, "bonds_of_the_added_N": "Y at 2.32, Y at 2.35, Y at 2.44, Y at 2.47 Å", "atoms_with_most_spin": [{"atom": "N106", "spin": 0.81}], "unpaired_electrons_tried_in_either_method": [1], "starts": {"HSE06": 1, "r²SCAN": 31}, "largest_force_ev_per_angstrom": 0.031, "relaxed_positions_of_atoms_that_moved_over_0.15_angstrom": {"O1": [-1.27, 7.92, 9.58], "O2": [4.3, 6.71, -0.01], "O4": [6.16, 7.92, 10.28], "O5": [1.81, 7.68, 10.19], "O6": [0.29, 0.47, 5.44], "O8": [5.24, 10.46, 9.23], "O11": [3.24, 4.56, 9.47], "O12": [2.17, 11.01, 6.1], "O14": [6.11, 0.06, 3.7], "O15": [3.57, 0.45, 0.43], "O18": [4.0, 8.36, 5.33], "O20": [1.94, 7.08, 2.06], "O21": [0.5, 0.19, 2.7], "O22": [4.7, 3.18, 2.09], "O25": [8.42, 0.68, 9.33], "O27": [2.94, 1.71, 8.96], "O28": [9.23, 0.52, 3.25], "O29": [6.63, 1.06, 11.61], "O30": [5.32, 8.71, 2.82], "O31": [0.95, 1.87, 0.09], "O32": [-0.31, 6.01, 1.03], "O33": [-0.21, 8.85, 4.57], "O35": [0.25, 4.78, 10.48], "O39": [6.33, 5.64, 1.8], "O42": [0.13, 5.62, 7.75], "O43": [2.58, 10.2, 9.21], "O44": [5.05, 9.75, 0.22], "O48": [10.25, 2.88, 2.41], "O49": [-0.11, 10.39, -0.84], "O50": [1.43, 8.21, 7.37], "O51": [3.96, 5.59, 4.16], "O52": [2.91, 2.42, 6.08], "O54": [7.76, 5.97, 8.54], "O55": [8.45, 9.59, 9.65], "O56": [3.3, 0.58, 3.3], "O58": [8.68, 6.28, -0.31], "O59": [0.41, 6.02, 4.54], "O60": [4.14, 7.42, 8.25], "O62": [2.57, 4.12, 0.48], "Y64": [1.07, 10.55, 4.24], "Y65": [0.89, 10.87, 0.95], "Y67": [0.04, 3.85, 0.96], "Y69": [4.84, 6.44, 6.18], "Y71": [6.29, 11.66, 7.79], "Y72": [11.22, 6.68, 6.03], "Y73": [5.77, 5.95, 9.47], "Y74": [9.71, 5.22, 9.85], "Y75": [4.38, 0.97, 5.13], "Y77": [2.87, 2.2, 1.78], "Y80": [4.88, -0.69, 1.99], "Y81": [4.78, 4.61, 0.47], "Y83": [8.54, 1.63, 1.41], "Y85": [0.48, 9.26, 9.13], "Y89": [1.87, 6.27, 0.11], "Y90": [10.49, -0.05, 9.77], "Y91": [3.53, 7.63, 3.33], "Y94": [6.16, 7.77, 0.94], "Y95": [7.07, 10.5, -0.76], "Y96": [2.12, 6.23, 8.41], "Y97": [4.07, 3.33, 7.77], "Y98": [4.36, 0.45, 10.08], "Y99": [1.64, 3.09, 10.16], "Y100": [3.96, 8.58, 10.2], "Y103": [5.81, 4.23, 3.64], "Y105": [-0.09, 7.44, 2.77], "N106": [2.31, 9.6, 2.48]}}, {"charge": "−3", "unpaired_electrons": 0, "lowest_of_the_charges_tried_at_fermi_levels": "above 3.11 eV", "correction_included_in_hse06_ev": 0.41, "bonds_of_the_added_N": "Y at 2.29, Y at 2.31, Y at 2.37, Y at 2.45, Y at 2.65 Å", "unpaired_electrons_tried_in_either_method": [0], "starts": {"HSE06": 1, "r²SCAN": 15}, "largest_force_ev_per_angstrom": 0.021, "relaxed_positions_of_atoms_that_moved_over_0.15_angstrom": {"O2": [3.7, 6.7, 1.36], "O4": [5.28, 7.05, 11.0], "O5": [2.26, 7.66, 10.07], "O6": [0.34, 0.61, 5.49], "O7": [6.82, 5.5, 5.08], "O8": [5.26, 10.47, 9.38], "O9": [8.96, 3.56, 8.52], "O10": [-1.0, 9.31, 1.77], "O11": [3.52, 4.68, 9.55], "O12": [2.18, 10.95, 6.08], "O14": [6.07, -0.03, 3.77], "O15": [3.44, 0.27, 0.5], "O16": [0.02, 3.76, 5.28], "O18": [3.97, 8.25, 5.43], "O20": [0.58, 8.51, -0.11], "O21": [0.57, 0.22, 2.65], "O22": [4.78, 3.22, 2.0], "O24": [7.76, 8.9, 0.85], "O26": [5.66, 4.7, 7.5], "O27": [2.95, 1.81, 9.09], "O29": [6.63, 1.16, 11.61], "O30": [5.02, 8.74, 3.05], "O31": [0.55, 2.23, -0.29], "O32": [0.64, 6.01, 1.87], "O34": [5.89, 2.55, 5.29], "O38": [9.43, -0.06, 0.54], "O39": [6.33, 5.69, 1.93], "O40": [11.69, 1.75, 8.26], "O43": [2.59, 10.33, 9.2], "O44": [5.03, 9.73, 0.33], "O46": [6.29, 4.33, 11.0], "O47": [6.71, 7.92, 6.29], "O48": [10.36, 2.84, 2.35], "O49": [-0.34, 10.7, -0.87], "O51": [4.03, 5.46, 4.24], "O52": [2.93, 2.35, 6.15], "O53": [8.05, 9.14, 4.05], "O55": [8.0, 9.31, 9.71], "O56": [3.36, 0.55, 3.38], "O58": [9.24, 6.2, -0.3], "O59": [1.14, 6.59, 4.63], "O60": [4.37, 7.43, 8.22], "O61": [9.5, 5.39, 5.82], "Y64": [1.08, 10.59, 4.21], "Y65": [0.82, 10.46, 0.97], "Y69": [4.94, 6.39, 6.16], "Y72": [11.3, 6.75, 6.09], "Y73": [5.73, 5.74, 9.41], "Y75": [4.41, 0.91, 5.2], "Y77": [3.02, 2.11, 1.78], "Y78": [8.21, 5.01, 1.05], "Y80": [4.64, -0.92, 2.18], "Y81": [4.65, 4.84, 0.55], "Y82": [-2.41, 10.7, 2.51], "Y85": [0.55, 9.26, 9.42], "Y86": [10.63, 3.18, 7.05], "Y87": [8.29, 7.08, 4.77], "Y88": [9.62, 4.04, 4.03], "Y89": [1.78, 6.81, 0.24], "Y90": [10.59, 0.28, 9.75], "Y91": [3.19, 7.46, 3.45], "Y94": [5.92, 7.82, 1.32], "Y97": [4.1, 3.26, 7.76], "Y98": [4.34, 0.5, 10.19], "Y100": [4.13, 8.67, 10.14], "Y102": [5.97, 9.55, 4.93], "Y105": [-0.15, 7.69, 2.93], "N106": [2.0, 9.21, 2.6]}}], "notes_on_the_results": {"caution": ["This cell began to crystallise in the search, at one charge or more, by the strength of its Bragg reflections. So its levels and bonds needn't be an amorphous film's, and its searched states are given no formation energy."]}}